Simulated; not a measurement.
{"reaction": "MoHBr3 → MoBr2 + HBr", "what": "Reductive elimination of H–Br from tribromohydridomolybdenum, in the gas", "about": "Each species is calculated as one uncharged molecule in vacuum, in its lowest form found, whatever its form in a real solid, liquid or vapour. Molecules are chosen to fill series, and some have never been made.", "series": ["Reductive elimination of H–Br from MHBr3, in the gas", "Reductive elimination of H–X from MoHX3, in the gas"], "method": {"program": "The DFT code, in Gaussian basis sets, with all electrons and scalar relativity (X2C).", "structures": "Shapes, conformers and spins were searched with the learned potential OrbMol-v2. The lowest few of each spin were then relaxed in PBE0-D3(BJ), which also gave the harmonic vibrations. That used x2c-TZVPPall on C and H, and the energies' basis on other atoms.", "energies": "Single points on those structures, each with a search for lower electronic states, in x2c-TZVPPall (quadruple zeta from K on) with added diffuse functions, and with no counterpoise correction. Open shells are unrestricted, and so is a singlet where that lowers it. Each species has the spin that is lowest in ωB97M-V, which is the main method. ωB97M(2) is a double hybrid. Its second-order term can fail badly for a partly filled d shell, above all in the first row.", "CCSD(T)": "On restricted Hartree–Fock orbitals, in x2c-TZVPPall, plus MP2's change on going to x2c-QZVPPall with added diffuse functions. Hf to Hg instead have cc-pwCVTZ-PP and cc-pwCVQZ-PP, with core potentials. The valence is correlated, with any shells just under it, and the rest is frozen. It isn't extrapolated to a complete basis.", "thermal_terms": "An ideal gas at 1 bar, of rigid rotors with PBE0-D3(BJ)'s unscaled harmonic vibrations. The entropy of modes under about 100 cm⁻¹ is damped by Grimme's formula. Only one conformer counts, so entropies and free energies of floppy molecules are rough. All the methods share these terms, and the spin–orbit shift.", "charges_and_bond_orders": "Intrinsic charges and spin populations come from the DFT code's own form of intrinsic atomic orbitals, and bond orders are Wiberg–Mayer indices in similar orbitals.", "spin_orbit_coupling": "Its shift is that of self-consistent two-component PBE0, in a triple-zeta basis with spin–orbit core potentials on heavy atoms. A light degenerate radical has its first-order lowering instead, and a free F, Cl or Br atom has its hydride's shift plus that lowering (an atom's from the DFT code's built-in PBE atom)."}, "check_against_measurements": "This reaction counts as unchecked, as the check had too few cases like it. On 16 measured enthalpies of reductive elimination (of H2, CH4, SiH4 or a halogen, mostly from groups 13 and 14), ωB97M-V is off by a mean of 11 kJ/mol (3.7%), and passes the marks that were set beforehand.", "check_of_the_search": "Of 139 random reactions that were searched again, with 2.5 times the effort and other random starts, 0 of 263 species and 2 of 32 saddles came out over 4 kJ/mol lower. The largest fall in a barrier was 41 kJ/mol (13%). The reaction enthalpies moved by a mean of 0.1 kJ/mol (0.04%). That leaves out 1 whose repeat hadn't ended.", "doubts": ["Some of these results are doubtful; see the notes after them."], "products_less_reactants": {"enthalpy_at_298_K_kJ_per_mol": {"ωB97M-V": 185.3, "PBE0-D3(BJ)": 195.9, "r²SCAN-D4": 217.9, "ωB97M(2)": 202.5, "CCSD(T)": 198.0}, "agreement": "The 5 values agree on its sign. They span 33 kJ/mol, or 18% of ωB97M-V's.", "its_parts_kJ_per_mol": {"ωB97M-V electronic energy": 187.2, "spin–orbit shift": 0.2, "PBE0-D3(BJ) zero-point energy": -4.2, "heating to 298 K": 2.1}, "PBE0-D3(BJ)_entropy_at_298_K_J_per_mol_K": 151, "ωB97M-V_Gibbs_energy_at_1_bar_kJ_per_mol": {"298 K": 140, "500 K": 108, "700 K": 77}, "D3(BJ)_dispersion's_part_of_PBE0's_value_kJ_per_mol": 10.7}, "barrier": {"path": "One step, in the reactant's spin, in which a hydrogen moves from the centre to the ligand, which leaves. No other mechanism was searched, and one may be faster. No saddle in the product's spin was searched, nor the crossing to it, so the real rate may be higher or lower by powers of ten.", "search": "It's the lowest found in 16 tries with the learned potential OrbMol-v2, refined in ωB97M-V. It was followed downhill to both sides in ωB97M-V too.", "check_against_measurements": "This reaction counts as unchecked, as the check had too few cases like it. A check on 9 measured activation energies (of β-hydride elimination from alkyls of B, Al and Ga, and of the decay of SiH4, Si2H6 and GeH4) missed its marks, as only 5 gave a saddle in PBE0. With ωB97M-V added for such saddles, 9 of the same cases give one, and ωB97M-V is off by a mean of 10 kJ/mol (6.3%), and most on Si2H6, whose saddle lies under its products. Its changes between like molecules are 83% off, and too few are clear for a verdict.", "notes": ["PBE0-D3(BJ) gave no saddle here that could be followed down to both sides, so for this barrier the structures and vibrations of the saddle and the reactants are ωB97M-V's.", "The saddle is a triplet, and leads to products of that spin or to their complex. Reaching the quintet product needs a change of spin, and a saddle in that spin may lie lower."], "from_the_separate_reactants_to_the_saddle_without_tunnelling": {"enthalpy_at_298_K_kJ_per_mol": {"ωB97M-V": 235.8, "PBE0-D3(BJ)": 252.8, "r²SCAN-D4": 272.1, "ωB97M(2)": 258.1, "CCSD(T)": 270.0}, "agreement": "The 5 values agree on its sign. They span 36 kJ/mol, or 15% of ωB97M-V's.", "its_parts_kJ_per_mol": {"ωB97M-V electronic energy": 238.9, "spin–orbit shift": -0.2, "ωB97M-V zero-point energy": -4.5, "heating to 298 K": 1.7}, "ωB97M-V_entropy_at_298_K_J_per_mol_K": 28, "ωB97M-V_Gibbs_energy_at_1_bar_kJ_per_mol": {"298 K": 228, "500 K": 223, "700 K": 219}, "D3(BJ)_dispersion's_part_of_PBE0's_value_kJ_per_mol": 0.7}, "saddle_in_ωB97M-V_with_PBE0's_charges_and_orders": {"imaginary_wavenumber_cm⁻¹": 472, "breaking": [{"bond": "Mo–H", "length_Å": 2.461, "order": 0.11}, {"bond": "Mo–Br", "length_Å": 2.613, "order": 0.52}], "forming": [{"bond": "Br–H", "length_Å": 1.451, "order": 0.85}], "moving_hydrogen's_intrinsic_charge_e": 0.18, "centre's_intrinsic_charge_e": 0.72, "atoms_Å": "Mo 0.000 0.000 0.000; H 0.748 2.292 -0.492; Br 1.557 1.988 0.674; Br 1.508 -1.347 -1.377; Br -2.058 0.893 0.987"}}, "rates": {"method": "Transition-state theory for this one path, with no tunnelling or recrossing. It's capped where the step or its reverse would outrun the collisions of hard spheres 5 Å across. No saddle in the product's spin was searched, nor the crossing to it, so the real rate may be higher or lower by powers of ten. It's the forward rate alone, in the high-pressure limit, so a small molecule at a reactor's pressure can be far slower, and a surface far faster. The rates aren't checked against measurements, and an error of 10 kJ/mol changes one 8-fold at 300 °C. The methods share their entropies, whose error can be tenfold too, and isn't in the spread.", "200 °C": {"log10_of_the_rate_per_s": {"ωB97M-V": -11.7, "PBE0-D3(BJ)": -13.6, "r²SCAN-D4": -15.7, "ωB97M(2)": -14.1, "CCSD(T)": -15.5}, "spread_across_methods_in_powers_of_ten": 4.0, "in_ωB97M-V": {"set_by": "the saddle", "ΔH_kJ_per_mol": 235, "log10_of_the_prefactor_of_exp(−ΔH/RT)_per_s": 14.3}}, "300 °C": {"log10_of_the_rate_per_s": {"ωB97M-V": -7.1, "PBE0-D3(BJ)": -8.7, "r²SCAN-D4": -10.4, "ωB97M(2)": -9.1, "CCSD(T)": -10.2}, "spread_across_methods_in_powers_of_ten": 3.3, "in_ωB97M-V": {"set_by": "the saddle", "ΔH_kJ_per_mol": 234, "log10_of_the_prefactor_of_exp(−ΔH/RT)_per_s": 14.3}}, "400 °C": {"log10_of_the_rate_per_s": {"ωB97M-V": -3.9, "PBE0-D3(BJ)": -5.2, "r²SCAN-D4": -6.7, "ωB97M(2)": -5.6, "CCSD(T)": -6.6}, "spread_across_methods_in_powers_of_ten": 2.8, "in_ωB97M-V": {"set_by": "the saddle", "ΔH_kJ_per_mol": 234, "log10_of_the_prefactor_of_exp(−ΔH/RT)_per_s": 14.2}}}, "species": [{"species": "MoHBr3", "name": "tribromohydridomolybdenum", "formula": "HBr3Mo", "spin": "triplet", "⟨S²⟩_in_ωB97M-V": 2.017, "spins_tried": ["singlet", "triplet"], "electronic_energies_of_other_low_spins_over_this_one_kJ_per_mol": {"broken-symmetry singlet (a mixture of spins, with ⟨S²⟩ = 1.00 in ωB97M-V)": {"ωB97M-V": 35.5, "PBE0-D3(BJ)": 36.1, "r²SCAN-D4": 37.6, "ωB97M(2)": 34.1}}, "starts_relaxed": {"by the learned potential": 22, "by DFT, until clearly higher": 10}, "in_PBE0-D3(BJ)": {"bonds_to_the_centre": [{"ligand": "H", "count": 1, "distances_Å": {"Mo–H": 1.649}, "bond_order": 0.9, "relaxed_force_constant_N_per_m": 233, "ligand's_intrinsic_charge_e": -0.1}, {"ligand": "Br", "count": 3, "distances_Å": {"Mo–Br": 2.367}, "bond_order": 1.04, "relaxed_force_constant_N_per_m": 235, "ligand's_intrinsic_charge_e": -0.26}], "angles_degrees": {"Br–Mo–Br": [118], "Br–Mo–H": [98]}, "centre's_charge_e": {"intrinsic": 0.87, "Bader": 1.52}, "centre's_intrinsic_spin_population": 1.94, "dipole_moment_D": 0.47, "highest_filled_level_eV": -7.13, "orbital_gap_eV": 3.6, "zero_point_energy_kJ_per_mol": 23.7, "entropy_at_298_K_J_per_mol_K": 382, "strongest_harmonic_infrared_bands_[cm⁻¹,km/mol]": [[244, 1], [330, 80], [427, 78], [2011, 40]], "atoms_Å": "Mo 0.000 0.000 0.000; H -0.208 1.062 -1.244; Br 1.586 1.254 1.230; Br 0.773 -1.840 -1.273; Br -2.238 -0.035 0.770"}}, {"species": "MoBr2", "name": "molybdenum dibromide", "formula": "Br2Mo", "spin": "quintet", "⟨S²⟩_in_ωB97M-V": 6.02, "spins_tried": ["singlet", "triplet", "quintet"], "starts_relaxed": {"by the learned potential": 26, "by DFT, until clearly higher": 9}, "in_PBE0-D3(BJ)": {"bonds_to_the_centre": [{"ligand": "Br", "count": 2, "distances_Å": {"Mo–Br": 2.406}, "bond_order": 0.97, "relaxed_force_constant_N_per_m": 206, "ligand's_intrinsic_charge_e": -0.38}], "angles_degrees": {"Br–Mo–Br": [130]}, "centre's_charge_e": {"intrinsic": 0.76, "Bader": 1.05}, "centre's_intrinsic_spin_population": 3.97, "dipole_moment_D": 2.49, "highest_filled_level_eV": -6.63, "orbital_gap_eV": 2.98, "zero_point_energy_kJ_per_mol": 3.7, "entropy_at_298_K_J_per_mol_K": 335, "strongest_harmonic_infrared_bands_[cm⁻¹,km/mol]": [[248, 10], [314, 64]], "atoms_Å": "Mo 0.000 0.000 0.000; Br 2.311 0.618 0.259; Br -1.740 1.059 -1.281"}}, {"species": "HBr", "name": "hydrogen bromide", "formula": "HBr", "smiles": "Br", "spin": "singlet"}], "notes_on_the_results": {"doubts": ["ωB97M-V's barrier is 34 kJ/mol below CCSD(T)'s 273 (both electronic), so the main value is unsure.", "In ωB97M-V, the saddle is a mixture of spins (⟨S²⟩ is 2.63, against 2.00 for a pure triplet), and its energy isn't corrected for that.", "The DFT code warned of the saddle in CCSD(T) (excited root, other roots), so that method's value is less sure."]}, "run_times": ["search over shapes, conformers and spins, with the learned potential OrbMol-v2, 3 runs (2 to 5 atoms): 10 to 23 s each on 4 vCPUs (AMD EPYC).", "PBE0-D3(BJ) relaxations and vibrations, in the DFT code, 3 runs (2 to 5 atoms): 6 to 5,676 s each on 4 vCPUs (AMD EPYC).", "single points in four functionals, with PBE0's charges and bond orders, in the DFT code, 6 runs (2 to 5 atoms): 10 to 413 s each on 4 vCPUs (AMD EPYC).", "PBE0 single points without and with spin–orbit coupling, in the DFT code, 5 runs (2 to 5 atoms): 3 to 158 s each on 4 vCPUs (AMD EPYC).", "CCSD(T) in a triple-zeta basis, and MP2 in a quadruple-zeta one, in the DFT code, 3 runs (5 atoms): 301 to 632 s each on 16 vCPUs (AMD EPYC).", "CCSD(T) in a triple-zeta basis, and MP2 in a quadruple-zeta one, in the DFT code (3 atoms): 82 s on 8 vCPUs (AMD EPYC).", "CCSD(T) in a triple-zeta basis, and MP2 in a quadruple-zeta one, in the DFT code (2 atoms): 3 s on 4 vCPUs (AMD EPYC).", "search for the saddle point, with the learned potential OrbMol-v2 (5 atoms): 69 s on 4 vCPUs (AMD EPYC).", "PBE0-D3(BJ) saddle search and vibrations, in the DFT code (5 atoms): 1,024 s on 4 vCPUs (AMD EPYC).", "ωB97M-V saddle search, relaxations and vibrations, in the DFT code (5 atoms): 2,913 s on 8 vCPUs (AMD EPYC)."]}